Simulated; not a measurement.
{"formula": "In7AlP8", "space_group": "F-43m", "property": "barrier to an ion's migration", "of": {"ion": "Al", "charge": 3, "mechanism": "interstitial", "path": "the easiest"}, "method": {"name": "r²SCAN+rVV10 in a supercell, on paths from nudged elastic bands in the learned potential PET-MAD", "program": "The DFT code, with UPET 0.3.1 and ASE 3.30 for the paths", "known_error": "For insulators' own interstitials we have compared only four barriers with measurements, and plain r²SCAN was 0.2 to 0.4 eV too low for F in three fluorites, and 0.06 for Ag in AgBr; the highest of those barriers is about 1.0 eV."}, "notes": ["The barrier is the least energy, above the lowest form of one isolated interstitial, at which the hops that were found join into an endless path. The energy to make the interstitial, its binding to other defects, and zero-point motion are left out.", "The supercell has 64 atoms and repeats every 11.7 Å, with the crystal's lattice held. The interstitial is made by adding Al³⁺, against a uniform background charge, so no polaron goes with it. A real interstitial may take a lower charge than that.", "The potential's own values and the hops' lengths come from structures that the learned potential PET-MAD relaxed and DFT didn't. The potential was trained on r²SCAN, and has no notion of charge.", "The limiting hop is that of DFT's path, and needn't be the one that sets the potential's own barrier.", "Within one search, any second potential only recalculates the energies, with no atom moved, and its figures aren't given here.", "Fixed settings of the search for hops, unless a run says otherwise: BFGS relaxes the defect's forms to 0.015 eV/Å or for 150 steps, whichever comes first. A band starts with 5 to 9 images between its ends, and has springs of 1 eV/Å² and the improved tangent. FIRE moves it to 0.3 eV/Å or for 25 steps, and then, with its top image climbing and looser limits for the others, to 0.04 eV/Å or for 80 steps. A band that passes a resting place is split there. A top image that hasn't settled is then moved on its own, by BFGS. A hop is given up if its ends relax to other places, if over 0.12 eV/Å is left on its top image, or if an atom jumps over 2.2 Å between images. In a larger cell BFGS relaxes each form and saddle to 0.01 eV/Å or for 110 steps, with a saddle kept from moving along its band. Any band still running 120 minutes into the search is stopped, and so is any relaxation at 180 minutes.", "Fixed settings of DFT's correction of a hop: it takes up to 10 quasi-Newton steps, which start from the potential's force constants and move no atom over 0.2 Å. They end once the next is predicted to change the energy by under 0.02 eV, or 0.06 after the last that is allowed, and that change is added. A saddle whose first forces reach 0.15 eV/Å (rms) is also tested by a step off it, if any step is left.", "The remaining notes are on the crystal's structure and ground state.", "The gap in r²SCAN+rVV10 is typically 20 to 30% too narrow, by our tests."], "caution": "Some of these results are doubtful; see the notes after them.", "structure": {"cell": {"a": 11.663}, "sites": [["In", "4a", 0, 0, 0], ["In", "24g", 0.0006, 0.25, 0.25], ["Al", "4b", 0.5, 0.5, 0.5], ["P", "16e", 0.3806, 0.3806, 0.3806], ["P", "16e", 0.875, 0.875, 0.875]], "relaxed_in": "r²SCAN+rVV10", "starting_structure": "an ordered model of a disordered alloy, made by putting other elements into a structure from the Materials Project or the Crystallography Open Database and relaxing it with the learned potential PET-OMat"}, "values": {"barrier_eV": 1.49, "path_crosses_the_crystal": "in all three directions", "hops_calculated_in_DFT": [{"between": "form B and form D", "length_Å": 2.06, "direction": "along ⟨111⟩", "saddle_above_the_lowest_form_eV": 1.45}, {"between": "form A and form D", "length_Å": 2.71, "saddle_above_the_lowest_form_eV": 1.49}], "energy_above_the_lowest_form_eV": {"form B": 0.0, "form A": 0.06, "form D": 1.45}, "neighbours_of_the_moving_ion": {"at_the_limiting_saddle": "3 P at 2.53 to 2.57 Å and 3 In at 2.79 to 2.98 Å", "nearest_other_atom_there": "Al at 2.71 Å", "nearest_P_there_had_they_not_moved": "2.71 Å"}, "by_the_learned_potential_alone": {"barrier_without_size_correction_eV": null, "energies_along_the_limiting_hop_without_size_correction_eV": [0.0, 0.31, 0.87, 1.11, 1.0, 1.02, 0.91], "limiting_hop_bows_by_Å": 0.3}}, "ground_state": {"method": "r²SCAN+rVV10", "program": "dft", "energy_above_hull_meV_per_atom": 9, "magnetic_order": "none"}, "notes_on_the_results": {"notes": ["As the potential relaxes it in this supercell, without DFT, the interstitial can rest in several forms. Form A is at (0.00, 0.25, 0.00), with 4 P at 2.43 Å and 5 In at 3.09 Å. Form B, which is 0.04 eV higher, is at (0.25, 0.25, 0.75), with 4 P at 2.43 Å and 6 In at 3.10 Å. Form C, which is 0.70 eV higher, is at (0.25, 0.25, 0.25), with 4 P at 2.57 Å and 6 In at 3.06 Å. Form D, which is 0.91 eV higher, is at (0.15, 0.65, 0.15), with 3 P at 2.55 Å and 3 In at 2.77 Å.", "The barrier isn't corrected for the strain between the defect and its periodic copies, which is often worth 0.1 eV. The potential's correction, from a cell of 256 atoms (20.2 Å), wasn't applied, since the potential is too far from r²SCAN+rVV10 here.", "On the potential's interstitial and saddle, r²SCAN+rVV10 found forces of 0.17 eV/Å (rms). Relaxing them in r²SCAN+rVV10 moved atoms by up to 0.80 Å. That took 1 step for the interstitial and 6 steps for the saddle.", "The potential's own barrier has no value, since the interstitial's forms shift against each other by 0.21 eV between supercells of 64 and 256 atoms. Taken as they stand, its energies give 1.14 eV in this supercell.", "The search follows a limited number of forms and hops, and can miss a lower path. Of 3 candidate hops, 2 were followed to a saddle."]}, "run_times": {"this_property": ["The learned potential PET-MAD, relaxations and nudged elastic bands for an interstitial's hops (65 atoms, at least 2 paths, minima and saddles relaxed again with 257 atoms): 12 min on 16 vCPUs (Intel Xeon).", "The learned potential PET-MAD, finite-difference Hessian to precondition DFT's steps, 5 runs (65 atoms): 43 to 56 s each on 4 vCPUs, summing to 4.3 min.", "r²SCAN+rVV10 single point, 22 runs (65 atoms, 1 k-point, charged cell): 15 to 30 s each on 4 vCPUs (AMD EPYC), summing to 8.6 min.", "Together these used 4.1 vCPU-hours."]}}